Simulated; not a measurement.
{"material": "amorphous Hf₄₂Al₂₅La₂₁Zr₁₂ oxide", "nominal_atomic_percent": {"Al": 9.03, "Hf": 15.16, "La": 7.58, "O": 63.9, "Zr": 4.33}, "how_its_cells_were_made": "The learned potential PET-MAD-S 1.6 cooled 6 melts of about 99 atoms (starting temperature 4400 to 4500 K) at 96 to 99 K/ps, with its pressure corrected to DFT's, to 45% of their starting temperature, and then to 300 K in a few ps. VASP, in r²SCAN+rVV10 without spin, then relaxed each glass's atoms and volume at 0 K. Springs kept the hot anions from pairing. So fast a quench leaves more disorder than a real glass has, and the composition may really crystallise or unmix.", "cell": "Number 3 of 6. One cell's values scatter about the glass's.", "atoms_in_the_cell": {"Al": 9, "Hf": 15, "La": 9, "O": 65, "Zr": 4}, "structure": {"method": "A learned potential's quench, last relaxed in r²SCAN+rVV10 by our DFT code.", "cubic_cell_side_angstrom": 10.957, "positions_angstrom": {"Al": [[5.09, 5.2, 6.0], [8.2, 9.3, 1.3], [8.31, 4.51, 10.43], [8.13, 9.35, 8.94], [5.22, 8.34, 1.08], [1.71, 1.22, 1.35], [4.84, 7.68, 4.12], [10.32, 2.45, 10.67], [1.74, 3.55, 10.16]], "Hf": [[2.47, 6.74, 10.47], [2.31, 8.89, 2.52], [6.8, 0.6, 7.07], [7.54, 3.14, 5.29], [5.73, 6.64, 9.32], [4.13, 5.6, 1.98], [9.83, 2.76, 7.73], [2.03, 4.51, 7.48], [7.8, 0.97, 10.64], [10.58, 6.57, 1.24], [10.3, 4.66, 4.84], [9.97, 8.51, 3.64], [1.67, 0.87, 7.41], [6.32, 2.59, 1.86], [4.05, 9.95, 5.65]], "La": [[7.65, 5.9, 2.83], [9.8, 1.29, 3.4], [0.37, 9.85, 10.42], [6.6, 10.57, 3.63], [3.56, 2.4, 4.67], [5.4, 3.34, 8.8], [4.39, 10.74, 9.76], [10.3, 6.49, 8.39], [7.45, 7.44, 6.17]], "O": [[10.66, 0.88, 7.16], [2.22, 0.41, 9.26], [5.59, 3.52, 5.79], [5.97, 1.9, 10.79], [10.94, 4.52, 6.93], [9.0, 5.52, 0.68], [9.18, 4.4, 8.9], [5.69, 6.2, 4.72], [5.84, 4.55, 1.87], [5.37, 0.45, 5.61], [2.03, 2.7, 6.61], [3.44, 8.0, 1.12], [8.65, 9.95, 10.7], [3.69, 6.69, 8.7], [0.39, 8.53, 1.81], [8.07, 8.01, 4.05], [3.36, 5.06, 6.08], [4.0, 9.42, 3.59], [10.22, 6.33, 3.36], [1.19, 8.32, 4.2], [3.32, 6.87, 3.47], [2.32, 8.64, 9.72], [7.75, 1.09, 5.1], [0.01, 1.09, 0.73], [5.12, 1.26, 8.07], [5.83, 8.83, 5.14], [0.26, 7.27, 10.44], [6.69, 5.04, 10.05], [1.25, 9.66, 7.25], [1.48, 1.88, 2.99], [7.61, 3.25, 3.32], [6.94, 10.75, 9.09], [7.46, 7.69, 8.72], [4.21, 5.75, 10.94], [3.14, 3.54, 8.94], [9.9, 9.01, 8.67], [2.63, 0.37, 5.64], [4.2, 9.62, 7.66], [2.3, 10.54, 1.34], [0.28, 3.84, 0.45], [8.92, 7.76, 1.6], [5.87, 5.73, 7.48], [9.01, 10.09, 2.64], [9.91, 7.79, 6.1], [8.54, 2.92, 0.21], [7.67, 2.41, 7.42], [1.78, 5.82, 1.37], [5.16, 1.57, 3.0], [1.46, 5.26, 9.41], [1.44, 6.68, 7.05], [1.31, 4.9, 4.38], [8.31, 5.14, 5.23], [9.35, 1.45, 9.42], [8.08, 9.89, 7.05], [6.44, 9.55, 1.43], [10.32, 10.25, 4.74], [3.51, 7.9, 5.81], [7.69, 1.04, 1.72], [2.44, 2.63, 0.59], [5.35, 8.36, 10.31], [0.52, 2.71, 9.11], [9.61, 2.86, 5.59], [10.39, 3.62, 3.13], [3.32, 4.03, 2.9], [5.58, 7.21, 2.38]], "Zr": [[2.71, 8.22, 7.76], [1.32, 3.87, 2.32], [10.23, 9.74, 6.67], [1.99, 6.69, 5.01]]}}, "density": {"method": "The volume that VASP's r²SCAN+rVV10 gave after the learned potential's quench.", "known_error": "It was 4% from the measured density (root mean square) in 45 oxide glasses and dense films.", "g_per_cm3": 7.04}, "thermal_conductivity": {"method": "Calculated by the harmonic theory of Allen and Feldman, in r²SCAN+rVV10 without spin, by our plane-wave PAW DFT code. That relaxed the cell's atoms again at its volume, to 0.003 eV/Å, and found its force constants by perturbation theory, at 500 eV and Γ. They were interpolated to 4×4×4 wavevectors, with the long-ranged forces of the Born charges. A mode's diffusivity sums its couplings to the others by the heat flux, and we gave that sum's delta function a Gaussian's standard deviation of 1.1 meV, which is four spacings of the lower half of the modes. The modes have Bose–Einstein statistics, and the structure is frozen at every temperature. Anharmonicity, the long free paths of sound waves, any electrons' heat and a film's interfaces are left out.", "known_error": "It usually reads low, and it failed its check on films. For about 55 bulk oxide glasses at room temperature, it gave a median 0.8 of the measured value, and 0.65 to 1.1 for eight in ten. About a quarter of those were measured as diffusivities, which we multiplied by our own heat capacities. For 19 oxide and nitride films the median was 0.8 too, but that range was 0.5 to 1.6, and it predicted the changes between one laboratory's films no better than assuming none. In–Zn and In–Ga–Zn oxides read 0.45 to 0.75, and no oxide of Hf or Zr could be checked. Other temperatures are nearly unchecked, and the cold values can be much lower still, as Si₃N₄'s was at 100 K.", "at_300_k_w_per_m_k": 0.801, "along_x_y_and_z_at_300_k_w_per_m_k": [0.761, 0.809, 0.834], "by_temperature_w_per_m_k": {"100 K": 0.379, "150 K": 0.535, "200 K": 0.655, "250 K": 0.74, "300 K": 0.801, "400 K": 0.877, "500 K": 0.919, "600 K": 0.944}}, "dielectric_response": {"method": "Perturbation theory in r²SCAN+rVV10 by our DFT code, on a shifted 2×2×2 mesh, with the ions' part from the harmonic modes at Γ. One soft mode can dominate that part in a cell.", "known_error": "These weren't themselves checked against measurements. In 356 oxide cells both constants were a median 2% above those of a method in VASP, whose static constant erred by about 25% against measured oxides. That one was 1.6 to 1.8 times too high for five of nine films with much La or Zr, and only 0.4 to 0.6 of the four highest measured constants, those of Nb₂O₅, SrTa₂O₆, LaLuO₃ and a bismuth borate.", "electronic_dielectric_constant": 4.08, "static_dielectric_constant": 19.7, "mean_born_charges_e": {"Al": 2.87, "Hf": 4.76, "La": 4.2, "O": -2.38, "Zr": 4.95}}, "run_times": ["r²SCAN+rVV10 relaxation, perturbation theory with a field and Allen–Feldman sums in our DFT code (102 atoms): 799 s on 16 vCPUs (AMD EPYC)."]}